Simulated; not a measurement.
{"material": "amorphous SiO₂/largely crystalline HfO₂ with an oxide layer of 50% In and 50% Mo", "family": "dipole layers between amorphous silica and largely crystalline hafnia", "design": {"dopant": "Mo", "codopant": "In", "share": 50}, "added_cations_1e14_per_cm2": {"In": 3.63, "Mo": 3.63}, "method": "Learned potentials made this structure. NEP89 quenched the two films, and PET-MAD relaxed them, and then, with every mass set to 25 u, melted the middle of the stack at 5000 K, held it at 3200 K for 4.5 ps, cooled it to 1400 K in 9 ps and then to 100 K, and relaxed it. r²SCAN at 500 eV (PAW, Γ point, dipole correction) then relaxed it for up to 12 steps, towards 0.12 eV/Å. Atoms tagged 0 stayed where the potentials put them, and those tagged 2 moved as one body. The undoped stacks' and crystalline oxides' values were calculated beforehand in the DFT code, with the same PAW files. A threshold shift is the vacuum step of a blank, which is the same stack with a layer of HfO₂, less this stack's.", "check_against_measurements": "This method missed its check: for six elements, differences between mean shifts were 0.32 V off, where 0.25 was allowed and predicting no change gives 0.44. That supports a large change's direction, and not its size. The other quantities are unchecked. No measured shift was compared for In. No measured shift was compared for Mo.", "limits": "There is no silicon channel, gate metal or fixed charge, and the layer was put at the interface by hand. The potentials have no explicit long-range electrostatics. PET-MAD's energies favour large dipoles more than r²SCAN's do, so it probably exaggerates differences between layers. The slab's free faces can set its gap. The melt's height is fixed by an assumed volume for each oxide, which the added thickness mostly repeats.", "note": "This is one small glass. Its step scatters from glass to glass by 0.6 to 1.2 V, depending on the layer, so only the mean of many is a prediction. A state's shares are as the DFT code divides it among the atoms, and another division would give other shares.", "zero_of_the_shifts": "The blank only adds HfO₂ to HfO₂, which should shift nothing, yet its vacuum step lies 0.26 ± 0.05 V from that of the stack with no layer, for an unknown cause. So the zero of these shifts is unsure by about that much, and those from the blank were mostly more negative than the measured ones. This layer's mean shift is negative from the blank and positive from the stack with no layer, so the calculation doesn't show which way it moves a threshold.", "threshold_shift_of_all_cells_V": {"mean": -0.236, "standard_error": 0.079, "cells": 126, "mean_from_the_stack_with_no_layer": 0.022}, "left_out_of_the_mean_because": "the gap was under 0.2 eV", "r2SCAN": {"vacuum_step_hafnia_less_silica_eV": -3.352, "slab_gap_eV": 0.044, "highest_filled_state_shares": {"O": 0.96, "Si": 0.04, "Hf": 0.0, "In": 0.0, "Mo": 0.0}, "lowest_empty_state_shares": {"O": 0.35, "Si": 0.0, "Hf": 0.04, "In": 0.0, "Mo": 0.61}, "threshold_shift_V": 1.964, "largest_force_left_eV_per_angstrom": 0.08, "dopants": {"In": {"effective_coordination_number": 4.32, "oxygen_bond_angstrom": 2.099, "share_of_its_oxygens_on_Si": 0.41, "share_of_its_oxygens_on_Hf": 0.41}, "Mo": {"effective_coordination_number": 4.57, "oxygen_bond_angstrom": 1.82, "share_of_its_oxygens_on_Si": 0.1, "share_of_its_oxygens_on_Hf": 0.7}}, "Si_O_Si_bridges": 42, "oxygens_on_one_Si": 13, "O_O_bonds": 0}, "structure_from_the_learned_potentials": {"cell_angstrom": [10.5, 10.5, 30.0], "elements": "O O O Si O O Si Si O O O O O O Si O O Si Si O O O Si O O Si Si Si Si O O O Si Si O O O O O O O O O Si O Si O O O O O O Si Si Si O Si O Si O Si O O Si O Si Si O O O O O O O Hf O O O Hf O O O Hf O O O O Hf Hf Hf O Hf Hf Hf O Hf Hf O Hf O Hf Hf O O O Hf Hf O O O O O Hf O O O Hf O O O Hf Hf O Hf O Hf Hf O O O O O O O O O Hf O O O O O O O O O O O O In Mo O O O Mo O O Mo O In O O O In In O O O O Mo", "tags": "00101011101100111000011000001111010101111000110011001100011111110000110021212221121112122211212111211121221221111212221222212111111222112222121211111111111111111111111111", "positions_angstrom": [[1.993, 1.491, 8.871], [4.124, 2.274, 7.474], [0.319, 9.654, 14.744], [9.264, 4.665, 5.95], [8.758, 9.574, 10.541], [5.684, 2.677, 5.443], [4.756, 9.348, 9.418], [2.825, 5.057, 10.235], [8.128, 1.21, 9.823], [8.797, 4.752, 7.504], [6.688, 6.25, 11.048], [0.676, 8.112, 10.103], [2.145, 7.383, 7.934], [10.11, 0.345, 8.626], [7.574, 5.739, 12.315], [9.013, 1.119, 15.48], [3.363, 3.619, 9.676], [0.971, 0.713, 7.864], [4.201, 2.12, 5.868], [4.209, 0.537, 5.506], [8.827, 8.846, 5.959], [2.534, 4.573, 11.777], [7.521, 10.276, 9.549], [0.707, 1.694, 6.581], [6.186, 9.282, 5.939], [2.077, 8.446, 6.701], [9.853, 7.606, 6.269], [4.667, 9.713, 6.327], [1.61, 3.189, 12.108], [2.48, 9.911, 12.707], [8.212, 4.213, 12.205], [6.538, 4.986, 8.845], [0.854, 7.152, 8.899], [9.248, 3.313, 11.292], [7.365, 2.613, 7.573], [4.21, 5.866, 10.206], [4.688, 10.034, 7.915], [3.421, 9.92, 10.264], [2.253, 5.876, 18.717], [0.67, 10.461, 10.919], [2.31, 1.808, 11.604], [10.065, 7.369, 7.896], [2.804, 2.816, 5.295], [7.881, 3.848, 8.491], [6.056, 10.018, 10.14], [8.168, 8.055, 17.21], [1.689, 9.894, 7.306], [1.978, 3.761, 7.572], [10.422, 4.92, 17.095], [8.737, 6.792, 12.57], [3.549, 8.567, 6.026], [7.71, 10.076, 7.963], [2.255, 0.152, 11.3], [8.818, 5.242, 17.076], [2.926, 2.761, 8.441], [8.186, 3.61, 5.276], [1.425, 3.113, 6.187], [5.363, 7.764, 9.215], [9.962, 10.389, 15.892], [8.485, 6.684, 16.42], [5.736, 6.183, 9.733], [9.588, 1.741, 11.544], [1.36, 3.383, 13.69], [9.692, 0.562, 10.312], [9.304, 6.249, 5.533], [7.235, 2.443, 5.951], [7.643, 9.903, 6.352], [7.726, 0.898, 5.66], [8.746, 3.648, 9.79], [1.488, 5.725, 9.586], [0.268, 4.088, 5.616], [0.856, 7.983, 5.718], [8.326, 4.855, 24.671], [6.851, 5.036, 20.838], [1.782, 3.102, 24.295], [6.021, 1.656, 17.264], [8.324, 1.356, 24.667], [0.31, 10.103, 22.91], [9.697, 8.352, 23.196], [5.345, 6.091, 18.692], [4.237, 3.937, 16.612], [0.308, 3.104, 22.908], [2.92, 10.112, 20.57], [9.079, 2.459, 18.72], [1.386, 10.114, 19.141], [3.033, 10.11, 22.712], [7.867, 4.165, 16.393], [1.783, 10.103, 24.297], [1.783, 6.602, 24.291], [7.033, 6.603, 24.299], [6.578, 3.284, 19.176], [2.626, 3.01, 20.656], [4.449, 8.355, 23.193], [0.162, 1.293, 19.372], [3.077, 8.355, 24.663], [7.796, 9.87, 20.653], [5.402, 8.25, 19.045], [3.71, 0.493, 18.808], [7.03, 3.102, 24.296], [9.462, 4.681, 21.015], [8.202, 3.064, 20.536], [2.492, 10.272, 17.267], [0.634, 1.354, 24.723], [4.12, 8.349, 20.935], [3.077, 4.852, 24.661], [9.696, 1.353, 23.196], [5.46, 1.463, 19.379], [5.886, 8.357, 24.724], [5.559, 3.102, 22.905], [9.369, 10.133, 19.338], [9.571, 1.585, 21.068], [1.656, 1.28, 20.888], [1.938, 8.63, 14.093], [3.035, 6.605, 22.707], [6.896, 7.95, 20.529], [5.561, 6.605, 22.909], [4.444, 1.352, 23.196], [0.636, 4.856, 24.721], [8.8, 7.819, 18.738], [8.284, 10.103, 22.712], [7.032, 10.103, 24.295], [9.695, 4.854, 23.196], [8.327, 8.353, 24.669], [2.383, 6.599, 20.659], [0.636, 8.35, 24.722], [0.375, 4.833, 19.029], [8.468, 6.553, 20.479], [4.236, 1.313, 21.095], [2.855, 8.973, 15.892], [3.523, 8.451, 18.342], [6.599, 8.238, 17.462], [8.283, 6.603, 22.713], [0.311, 6.602, 22.902], [5.885, 4.853, 24.72], [1.823, 6.728, 15.246], [1.259, 3.003, 19.054], [4.448, 4.853, 23.191], [5.883, 1.352, 24.722], [3.03, 3.099, 22.708], [3.076, 1.355, 24.671], [4.187, 5.094, 21.029], [8.281, 3.107, 22.711], [9.344, 8.404, 21.118], [5.563, 10.104, 22.903], [5.348, 2.479, 14.538], [4.044, 7.672, 13.553], [1.002, 7.292, 12.891], [0.165, 6.668, 20.006], [0.736, 8.077, 17.866], [8.073, 2.23, 16.824], [4.686, 2.378, 16.087], [3.248, 1.259, 16.172], [6.527, 5.82, 13.6], [1.632, 4.754, 20.94], [5.445, 4.699, 19.724], [1.532, 8.46, 20.781], [8.643, 5.269, 18.756], [0.099, 8.558, 19.377], [3.788, 4.988, 14.014], [9.957, 8.051, 11.641], [4.785, 6.611, 16.017], [7.024, 1.35, 20.76], [0.527, 0.457, 17.051], [1.546, 5.409, 13.74], [2.85, 6.941, 16.969], [4.193, 3.258, 19.347], [8.92, 9.304, 16.571], [0.276, 3.847, 11.386], [6.184, 10.064, 19.35], [4.856, 6.306, 14.279]]}, "structure_after_r2SCAN": {"cell_angstrom": [10.5, 10.5, 30.0], "elements": "O O O Si O O Si Si O O O O O O Si O O Si Si O O O Si O O Si Si Si Si O O O Si Si O O O O O O O O O Si O Si O O O O O O Si Si Si O Si O Si O Si O O Si O Si Si O O O O O O O Hf O O O Hf O O O Hf O O O O Hf Hf Hf O Hf Hf Hf O Hf Hf O Hf O Hf Hf O O O Hf Hf O O O O O Hf O O O Hf O O O Hf Hf O Hf O Hf Hf O O O O O O O O O Hf O O O O O O O O O O O O In Mo O O O Mo O O Mo O In O O O In In O O O O Mo", "tags": "00101011101100111000011000001111010101111000110011001100011111110000110021212221121112122211212111211121221221111212221222212111111222112222121211111111111111111111111111", "positions_angstrom": [[1.993, 1.491, 8.871], [4.124, 2.274, 7.474], [0.899, 9.808, 14.915], [9.264, 4.665, 5.95], [8.796, 9.59, 10.545], [5.684, 2.677, 5.443], [4.781, 9.352, 9.406], [2.861, 5.075, 10.225], [8.126, 1.212, 9.814], [8.797, 4.752, 7.504], [6.748, 6.28, 11.05], [0.752, 8.127, 10.098], [2.145, 7.383, 7.934], [10.11, 0.345, 8.626], [7.755, 5.806, 12.234], [9.892, 1.47, 15.627], [3.35, 3.613, 9.692], [0.971, 0.713, 7.864], [4.201, 2.12, 5.868], [4.209, 0.537, 5.506], [8.827, 8.846, 5.959], [2.607, 4.633, 11.8], [7.54, 10.262, 9.552], [0.707, 1.694, 6.581], [6.186, 9.282, 5.939], [2.077, 8.446, 6.701], [9.853, 7.606, 6.269], [4.667, 9.713, 6.327], [1.686, 3.233, 12.125], [2.654, 9.942, 12.673], [8.354, 4.275, 12.162], [6.569, 4.983, 8.87], [0.854, 7.152, 8.899], [9.33, 3.325, 11.243], [7.365, 2.613, 7.573], [4.263, 5.854, 10.212], [4.688, 10.034, 7.915], [3.442, 9.937, 10.235], [3.124, 6.072, 18.834], [0.693, 10.448, 10.998], [2.358, 1.83, 11.634], [10.065, 7.369, 7.896], [2.804, 2.816, 5.295], [7.881, 3.848, 8.491], [6.076, 10.01, 10.148], [9.044, 8.332, 17.342], [1.689, 9.894, 7.306], [1.978, 3.761, 7.572], [11.354, 5.143, 17.228], [8.907, 6.87, 12.459], [3.549, 8.567, 6.026], [7.71, 10.076, 7.963], [2.315, 0.183, 11.281], [9.775, 5.561, 17.156], [2.926, 2.761, 8.441], [8.186, 3.61, 5.276], [1.425, 3.113, 6.187], [5.383, 7.767, 9.221], [10.734, 10.68, 16.064], [9.574, 7.042, 16.533], [5.782, 6.195, 9.736], [9.59, 1.741, 11.524], [1.455, 3.482, 13.71], [9.701, 0.561, 10.301], [9.304, 6.249, 5.533], [7.235, 2.443, 5.951], [7.643, 9.903, 6.352], [7.726, 0.898, 5.66], [8.803, 3.63, 9.754], [1.513, 5.732, 9.599], [0.268, 4.088, 5.616], [0.856, 7.983, 5.718], [9.257, 4.994, 24.741], [7.757, 5.141, 20.948], [2.713, 3.242, 24.365], [6.954, 1.807, 17.324], [9.255, 1.495, 24.737], [1.242, 10.243, 22.98], [10.628, 8.492, 23.266], [6.24, 6.2, 18.766], [5.131, 3.981, 16.63], [1.24, 3.244, 22.978], [3.848, 10.287, 20.617], [10.071, 2.753, 18.813], [2.294, 10.263, 19.21], [3.964, 10.25, 22.782], [8.793, 4.528, 16.451], [2.714, 10.243, 24.368], [2.714, 6.741, 24.361], [7.964, 6.742, 24.369], [7.528, 3.415, 19.232], [3.584, 3.201, 20.713], [5.38, 8.494, 23.264], [1.121, 1.506, 19.429], [4.008, 8.494, 24.734], [8.661, 9.945, 20.705], [6.234, 8.348, 19.052], [4.615, 0.656, 18.863], [7.96, 3.242, 24.366], [10.364, 4.834, 21.067], [9.118, 3.19, 20.631], [3.36, 10.403, 17.28], [1.565, 1.493, 24.794], [4.974, 8.457, 20.962], [4.008, 4.992, 24.732], [10.628, 1.493, 23.266], [6.388, 1.575, 19.407], [6.817, 8.496, 24.794], [6.49, 3.241, 22.976], [10.335, 10.338, 19.526], [10.543, 1.805, 21.145], [2.612, 1.456, 20.946], [2.353, 8.677, 14.119], [3.966, 6.744, 22.778], [7.725, 8.049, 20.627], [6.492, 6.744, 22.979], [5.375, 1.492, 23.266], [1.567, 4.995, 24.791], [9.616, 8.134, 18.911], [9.216, 10.243, 22.783], [7.963, 10.243, 24.366], [10.626, 4.993, 23.266], [9.258, 8.493, 24.739], [3.25, 6.763, 20.756], [1.567, 8.49, 24.792], [1.239, 4.986, 19.168], [9.324, 6.713, 20.56], [5.189, 1.446, 21.163], [3.398, 9.063, 15.914], [4.395, 8.646, 18.311], [7.451, 8.306, 17.503], [9.214, 6.743, 22.783], [1.242, 6.742, 22.972], [6.816, 4.992, 24.791], [2.331, 6.799, 15.286], [2.235, 3.203, 19.136], [5.379, 4.992, 23.262], [6.814, 1.492, 24.792], [3.961, 3.238, 22.779], [4.006, 1.494, 24.742], [5.092, 5.163, 21.107], [9.212, 3.246, 22.782], [10.221, 8.545, 21.216], [6.494, 10.244, 22.973], [6.349, 2.628, 14.574], [4.338, 7.672, 13.497], [1.202, 7.404, 13.047], [1.033, 6.862, 20.091], [1.514, 8.252, 17.954], [8.955, 2.605, 16.936], [5.63, 2.451, 16.088], [4.234, 1.267, 16.132], [6.78, 5.86, 13.592], [2.532, 4.917, 21.053], [6.375, 4.814, 19.797], [2.399, 8.648, 20.878], [9.519, 5.556, 18.819], [0.996, 8.769, 19.506], [4.084, 4.959, 14.064], [10.19, 8.211, 11.729], [5.257, 6.687, 15.994], [7.978, 1.44, 20.784], [1.397, 0.686, 17.173], [1.856, 5.482, 13.793], [3.422, 7.108, 16.991], [5.14, 3.382, 19.386], [9.636, 9.725, 16.85], [0.375, 3.795, 11.326], [7.061, 10.153, 19.397], [5.138, 6.313, 14.263]]}, "run_times": ["melt and quench of 2 cells with the learned potential PET-MAD, 64 runs (170 atoms): 1,964 to 9,350 s each on 4 vCPUs (AMD EPYC, Intel Xeon).", "r²SCAN relaxation, 128 runs (170 atoms): 116 to 1,309 s each on 16 vCPUs (AMD EPYC, Intel Xeon).", "HSE06 single point, 4 runs (170 atoms): 805 to 995 s each on 16 vCPUs (Intel Xeon)."]}